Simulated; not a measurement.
{"fragment": "SiH2", "formula": "SiH2", "covered_by": "Si*, 24 in the cell, or 15.3 a nm²", "face": "IrSi(011)", "about": "Part of a network of reactions for the thermal atomic layer deposition of IrSi on itself. The slab was cut from the crystal at rev-vdW-DF2's lattice (a = 5.556, b = 3.295, c = 6.265 Å), and is 7.4 Å thick, with its lowest 50% of atoms held and Si outermost. In rev-vdW-DF2 it had the lowest surface energy, by only 1 to 3%, of 38 endings of 9 low-index faces that aren't polar, each in its smallest cell, at chemical potentials midway between those of the film's equilibria with its two neighbouring solids. In rev-vdW-DF2's tests of this slab with Cl, CO and an adatom, a finer k-mesh than the energies' moved an energy of adsorption by up to 0.03 eV (1.6%), and more held layers by 0.07 eV (4.1%), where the percentages are of those energies' mean size.", "method": "Plane-wave PAW DFT in our DFT code. rev-vdW-DF2 made the structures and vibrations, from starts that learned potentials proposed, and r²SCAN+rVV10, optB88-vdW and RPBE are single points on those structures. optB88-vdW is close kin to rev-vdW-DF2, so their agreement shows little. RPBE has no dispersion, so it binds large fragments too weakly, to the slab and to each other. A star marks what is adsorbed. Energies are electronic, with no zero-point energy unless they say so. PET-MAD ran with D3 dispersion. The slab is Ir48Si48, with its lowest 48 atoms held, in a cell of 1.57 nm² by 25 Å, with a dipole correction. Its k-mesh is 2×2 shifted for structures and 2×2 shifted for energies, which are extrapolated from a Gaussian smearing of 0.2 eV. Each energy had a search for lower electronic states. rev-vdW-DF2's also tested for a magnet, and the other methods have spin only where it found one. In a bond or a structure the slab's atoms are marked (s) and the layer's (l), and z is from the slab's highest atom under the layer alone. Atoms count as bonded within 1.22 times the sum of their covalent radii plus 0.1 Å, and hollows of different stacking aren't told apart. Wavenumbers are with the slab held still, so by the reduced mass the stretch of a bond to one of its atoms is too low, by up to about half where that atom is much the lighter. The layer is held still too, so the stretch of a heavy atom's bond to one of its light atoms can be several times too low. The layer serves as the surface. Its atoms stay near their places in the lowest arrangement found in which all touch the slab, and none of the slab's moves by over about 1.8 Å. Each energy is taken against that layer alone. Whatever the equation names is added to the whole layer. Whether such a layer would form, or last at a process's temperature, isn't tested here.", "the_layer_alone_in_rev-vdW-DF2": {"copies_by_their_bonds": {"Si to 2 Ir and 1 Si": 7, "Si to 1 Si": 7, "Si to 1 Ir and 1 Si": 6, "Si to 1 Ir and 2 Si": 3, "Si to 2 Ir": 1}, "contacts_of_bonding_length_between_copies": {"Si–Si": 36}}, "known_errors": ["Against 9 binding energies of H, O and small molecules on Ru, Rh and Ir, derived from measurements, the mean absolute error was 0.33 eV (29% of the mean size) in rev-vdW-DF2, 0.49 (43%) in r²SCAN+rVV10, 0.33 (29%) in optB88-vdW and 0.29 (25%) in RPBE. In rev-vdW-DF2, all of them were too strong. RPBE's error is mostly that of NH₃ and two alkanes, which it binds too weakly or not at all. In rev-vdW-DF2, 7 differences between them of over 0.2 eV (0.61 on average) were 25% off, and 100% had the right sign. So rev-vdW-DF2 missed our pass mark (0.2 eV and 25%, with differences under 50% off and 85% right in sign). Trends between faces are barely tested. No measured case had a halogen, a precursor or a large ligand, or was on Mo or a compound.", "That check is of clean faces. Among spectators only two values were checked, water's binding among O on Ru and CO's barrier to burning among O on Rh (with 0.44 of a layer, against the measured 0.5), and the mean absolute error was 0.18 eV (20% of the mean size) in rev-vdW-DF2, 0.33 (37%) in r²SCAN+rVV10, 0.18 (21%) in optB88-vdW and 0.27 (30%) in RPBE. These are too few for a pass.", "A lower arrangement may exist. A fragment that is no step's reactant has seldom had such a start.", "Of 161 random states and tops on covered faces, a search twice as long from another seed found one lower by over 0.1 eV for 29 (18%), by 1.12 eV at most, and only a higher one for 25. It found one for 1 of the 2 that had none.", "In 14 random cases with no spin in the narrower cells, VASP's r²SCAN+rVV10 gave the saddles' heights over their two ends within 0.008 eV of this program's on average (1.0% of their mean size), and 0.04 eV at worst."], "search": "The learned potential PET-MAD relaxed 32 starts, and then 16 changes to the lowest. Another learned potential relaxed the lowest again, with more starts. DFT relaxed 3 of the proposed structures.", "reaction": "SiH4(g) → SiH2* + H2(g)", "its_energy_eV": {"covered": {"rev-vdW-DF2": -0.78, "r²SCAN+rVV10": -0.85, "optB88-vdW": -0.8, "RPBE": -0.37, "range": "0.48 eV, 69% of their mean size (0.07 eV without RPBE)", "signs": "agree"}, "clean": {"rev-vdW-DF2": -1.35, "r²SCAN+rVV10": -1.54, "optB88-vdW": -1.22, "RPBE": -0.88}}, "rise_from_the_clean_face_eV": {"rev-vdW-DF2": 0.56, "r²SCAN+rVV10": 0.69, "optB88-vdW": 0.42, "RPBE": 0.51, "range": "0.27 eV, 50% of their mean size (0.27 eV without RPBE)", "signs": "agree"}, "in_rev-vdW-DF2": {"bonded": "Si to 2 Si", "bonded_on_the_clean_face": "Si to 2 Ir", "bonds_to_the_slab_Å": {"Si1–Si(l)": [2.35, 2.36]}, "own_bonds_Å": {"Si1–H2": 1.5, "Si1–H3": 1.5}, "bader_charge_e": 0.12, "bader_charges_e": {"Si1": 1.38, "H2": -0.63, "H3": -0.63}, "work_function_eV": {"the_layer_alone": 4.74, "with_it": 4.59}, "wavenumbers_cm-1": "77 273 298 392 551 598 879 2117 2135", "structure_Å": "Si1 0.00 0.00 4.01; H2 0.69 1.04 4.84; H3 -0.54 -1.08 4.89; Si(l) -1.42 0.89 2.36; Si(l) 1.48 -0.86 2.39"}, "doubts": ["Some of these results are doubtful; see the notes after them."], "notes_on_the_results": {"doubts": ["SiH2* moves an atom of the slab or the layer by 1.05 Å, so it doesn't simply lie on the face as that was cut.", "In rev-vdW-DF2 1 of 5 starts of SiH2* on the clean face didn't stay as they were. The lowest of those became SiH* + H*, 0.27 eV above the given state, which may be short-lived.", "The layer itself may not last. In rev-vdW-DF2 a structure of it in which a copy rose out of contact with the slab lay 0.23 eV lower, and was set aside."]}, "run_times": ["a search for a fragment's layers with the learned potential PET-MAD (132 atoms): 5,184 s on 16 vCPUs (AMD EPYC).", "anneals by molecular dynamics, and relaxations with a learned potential, and not DFT (120 atoms): 86 s on one shared H100.", "relaxations with a learned potential, and not DFT, 2 runs (120 to 123 atoms): 2 to 14 s each on one shared H100.", "rev-vdW-DF2 relaxation of a slab in our DFT code, 8 runs (120 to 123 atoms): 141 to 393 s each on 16 vCPUs (AMD EPYC, Intel Xeon).", "rev-vdW-DF2 single point on a slab in our DFT code, with a search for lower electronic states, 4 runs (120 to 123 atoms): 84 to 463 s each on 16 vCPUs (AMD EPYC, Intel Xeon).", "a search for a fragment's poses with the learned potential PET-MAD (123 atoms): 157 s on 16 vCPUs (AMD EPYC).", "r²SCAN+rVV10 single point on a slab in our DFT code, with a search for lower electronic states, 2 runs (120 to 123 atoms): 153 to 218 s each on 16 vCPUs (AMD EPYC, Intel Xeon).", "optB88-vdW single point on a slab in our DFT code, with a search for lower electronic states, 2 runs (120 to 123 atoms): 46 to 53 s each on 16 vCPUs (AMD EPYC, Intel Xeon).", "RPBE single point on a slab in our DFT code, with a search for lower electronic states, 2 runs (120 to 123 atoms): 74 to 92 s each on 16 vCPUs (Intel Xeon).", "rev-vdW-DF2 force constants of an adsorbate by finite differences in our DFT code (123 atoms): 312 s on 16 vCPUs (AMD EPYC)."]}